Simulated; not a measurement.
{"formula": "Cs2HgSe2", "space_group": "Pbam", "property": "relaxed structure and ground state", "method": {"name": "revPBE+D3", "program": "dft", "in_general": "The crystal is relaxed with density functional theory in a plane-wave PAW code, using revPBE+D3, with spin. That is revPBE, a GGA functional, with the D3(BJ) correction for dispersion forces. DFT starts from a learned potential's guess (PET-MAD or PET-OMat) where that lies near the starting structure, and from the starting structure too where the guess goes far. A few collinear magnetic orders are tried wherever a moment survives, and the relaxation keeps the starting symmetry unless such an order lowers it. All this is at 0 K, for perfectly ordered crystals, without zero-point energy, spin–orbit coupling or a Hubbard U."}, "structure": {"cell": {"a": 8.305, "b": 10.449, "c": 4.778}, "sites": [["Cs", "4g", 0.1108, 0.3325, 0], ["Hg", "2b", 0, 0, 0.5], ["Se", "4h", 0.2293, 0.5951, 0.5]], "relaxed_in": "revPBE+D3", "starting_structure": "a measured one from the Crystallography Open Database", "before_relaxation": {"space_group": "Pbam", "cell": {"a": 8.185, "b": 10.33, "c": 4.711}, "sites": [["Cs", "4g", 0.1078, 0.3331, 0], ["Hg", "2b", 0, 0, 0.5], ["Se", "4h", 0.2302, 0.5944, 0.5]]}}, "values": {"volume_Å3_per_atom": 41.47, "density_g_per_cm3": 5.0, "formation_energy_eV_per_atom": -0.836, "band_gap_eV": 1.98, "least_direct_gap_eV": 2.0, "magnetic_order": "none"}, "measured": ["Measured at 100 K: a = 8.185 Å, b = 10.330 Å and c = 4.711 Å (Donsbach and Dehnen, Inorganic Chemistry Frontiers, 2016; COD 4349600). The relaxed volume is 4.1% larger. In the measured cell, the relaxed fractional coordinates put every atom within 0.03 Å of its measured place."], "notes_on_the_results": {"notes": ["Relaxed Cs₂HgSe₂: space group Pbam, 10 atoms in the primitive cell, 41.47 Å³ per atom, 5.00 g/cm³", "Neighbours: Cs has 6 Se (2 at 3.69, 2 at 3.77 and 2 at 3.78 Å) [distorted CsSe₆ trigonal prism]. Hg has 2 Se at 2.46 Å (180° apart). Se has 1 Hg at 2.46 Å and 6 Cs (2 at 3.69, 2 at 3.77 and 2 at 3.78 Å). The shortest Cs–Cs distance is 3.96 Å.", "Formation energy: −0.836 eV per atom, from bcc Cs (space group Im-3m), bcc Hg (space group Im-3m; revPBE+D3 puts this form 12 meV per atom lower than α-Hg) and trigonal Se (space group P3_121).", "Magnetism: no moments survive from a start with parallel spins.", "Band gap (revPBE+D3): 1.98 eV, indirect, from a point near k = (0.39, 0, 0) to Γ. At their nearest, the two edges' k-points lie 0.29 Å⁻¹ apart. The least direct gap is 2.00 eV, at Γ. Here k is in the reciprocal axes of the conventional cell."]}, "run_times": {"this_calculation": ["revPBE+D3 single point (10 atoms, 45 k-points, spin-polarised): 15 s on 4 vCPUs (AMD EPYC).", "revPBE+D3 relaxation (10 atoms, 45 k-points, 6 steps): 23 s on 4 vCPUs (AMD EPYC).", "revPBE+D3 relaxation (10 atoms, 96 k-points, 2 steps): 25 s on 16 vCPUs (Intel Xeon).", "revPBE+D3 single point with band energies, 3 runs (10 atoms, 45 k-points): from 7 s (bands at 7 k-points) to 15 s (bands at 62 k-points) on 4 vCPUs (AMD EPYC), summing to 30 s.", "s-dftd3, D3 dispersion energies at several volumes (10 atoms): 1 s on 4 vCPUs (AMD EPYC).", "Together these used 11 vCPU-minutes."]}}